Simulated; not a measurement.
{"formula": "LaCrC", "space_group": "P4/nmm", "property": "magnetic ground state among collinear orders", "method": {"name": "r²SCAN+rVV10", "program": "dft", "known_error": "On metals of V to Ni other than oxides and halides in our tests, it told rightly whether a magnet has a net moment or is an antiferromagnet in 82 of 96, made strong magnets' net moments 14% too large on average, and gave moments to 13 of 22 that have no magnetic order. Its competing phases and elements may have used any of our builds. Put on one zero, their energies agreed within 0.13 meV per atom in nine of ten, but about one magnetic run in fifty ended in another state."}, "notes": ["The moments are spins alone, and a site's is that within a sphere whose radius is about 0.4 of its atom's shortest bond.", "r²SCAN puts the magnetic metals Cr, Fe and Co too low in energy beside many of their compounds, so one that has been made can seem unstable, most of all where that element is among its competing phases.", "Plain r²SCAN's moments in the antiferromagnetic metals that we tested were about right where the measured ones are large, but 1 to 2 μB too high where those are about 2 μB or less. Plain r²SCAN also gives moments, small or large, to many metals that have no magnetic order."], "caution": "Some of these results are doubtful; see the notes after them.", "values": {"magnetic_order": "antiferromagnetic", "kind_of_order_is_decided_in_this_method": true, "net_moment_μB_per_formula_unit": 0.0, "site_moments_μB": {"Cr": [1.32, -1.32]}, "list_of_orders": [{"order": "the ground state's order (spins opposed in all of the Cr–Cr pairs at 2.37 Å and all at 9.22 Å)", "energy_meV_per_magnetic_atom": -50}, {"order": "spins opposed in all of the Cr–Cr pairs at 2.37 Å and half at 9.22 Å", "energy_meV_per_magnetic_atom": -50}, {"order": "spins opposed in all of the Cr–Cr pairs at 2.37 Å and none at 9.22 Å", "energy_meV_per_magnetic_atom": -49}, {"order": "no moments", "energy_meV_per_magnetic_atom": 0}]}, "structure": {"origin_choice": 2, "cell": {"a": 3.391, "c": 9.175}, "sites": [["La", "2c", 0.25, 0.25, 0.29], ["Cr", "2a", 0.75, 0.25, 0], ["C", "2c", 0.25, 0.25, 0.8637]], "relaxed_in": "r²SCAN+rVV10", "starting_structure": "a calculated one from the Alexandria database"}, "ground_state": {"method": "r²SCAN+rVV10", "program": "dft", "energy_above_hull_meV_per_atom": 58}, "notes_on_the_results": {"notes": ["By their coarse meshes of k-points, the list's energies can be several meV off.", "Spins are opposed in all of the Cr–Cr pairs at 2.40 Å and in none at 3.39 Å.", "This is the lowest state found from 18 collinear starts. The list's distances and energies, per Cr, are from rougher runs with fewer k-points, on the structure relaxed from parallel spins. With the two compared states relaxed and with the full k-points, this state lies 66 meV per Cr below the state without moments."]}}